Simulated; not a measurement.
{"formula": "YMn3Al9", "space_group": "C2/m", "property": "relaxed structure and formation energy", "method": {"name": "r²SCAN", "program": "dft", "known_error": "On magnetic metals in our tests, it missed measured formation enthalpies by 0.08 eV per atom and volumes by 2% on average. Its competing phases and elements may have used any of our builds. Put on one zero, their energies agreed within 0.13 meV per atom in nine of ten, but about one magnetic run in fifty ended in another state."}, "notes": ["A learned potential took the relaxation's first steps, and DFT finished it. No distortion of lower symmetry was looked for, except any that an order of spins or orbitals brings, so the crystal may be unstable against one.", "The hull is built from a list of measured and predicted phases of these elements, in the same method. Most of those were relaxed by a learned potential and then loosely by DFT, which in a few left the potential's cell as it was.", "In our tests the cohesive energies of 22 transition metals missed by 0.4 eV per atom on average, and a compound carries its elements' errors in proportion.", "The states at the Fermi level are averaged over about 0.1 eV.", "A label such as Mn1 counts that element's sites, in the structure's order.", "The formation energy is relative to hcp Y (ferromagnetic in r²SCAN, unlike the real metal; the moments lower that metal by about 40 meV per Y atom), antiferromagnetic δ-Mn (lower in r²SCAN than its usual form) and fcc Al.", "Our list of phases has no other structure of this formula, so none was compared.", "r²SCAN can give a metal moments that are too large, or that the real one lacks, and can choose the wrong order."], "caution": "Some of these results are doubtful; see the notes after them.", "structure": {"cell": {"a": 5.104, "b": 12.735, "c": 6.766, "beta": 111.46}, "sites": [["Y", "2a", 0, 0, 0], ["Mn", "2d", 0, 0.5, 0.5], ["Mn", "4e", 0.25, 0.25, 0], ["Al", "2c", 0, 0, 0.5], ["Al", "8j", 0.0987, 0.388, 0.2171], ["Al", "8j", 0.1804, 0.1755, 0.3431]], "relaxed_in": "r²SCAN", "before_relaxation": {"source": "a guess, made by putting other elements into another crystal's structure, and relaxing or resizing it with learned potentials", "space_group": "C2/m", "cell": {"a": 5.154, "b": 12.667, "c": 6.808, "beta": 111.81}, "sites": [["Y", "2a", 0, 0, 0], ["Mn", "2d", 0, 0.5, 0.5], ["Mn", "4e", 0.25, 0.25, 0], ["Al", "2c", 0, 0, 0.5], ["Al", "8j", 0.1023, 0.3864, 0.2179], ["Al", "8j", 0.1756, 0.1768, 0.3398]]}}, "values": {"formation_energy_eV_per_atom": -0.332, "energy_above_hull_meV_per_atom": 0, "cohesive_energy_eV_per_atom": 3.88, "band_gap_eV": 0.0, "states_at_fermi_level_per_eV_per_atom": 0.4, "unenhanced_sommerfeld_coefficient_mJ_per_K2_per_mol_of_atoms": 0.95, "density_g_per_cm3": 4.03, "volume_Å3_per_atom": 15.74, "magnetic_order": "antiferromagnetic", "kind_of_order_is_decided_in_this_method": false, "net_moment_μB_per_formula_unit": 0.0, "dimensions_of_bonding": 3, "is_polar": false, "nearest_neighbours_Å": {"Mn–Al": 2.55, "Y–Al": 3.11}, "neighbours": {"Y": "14 Al at 3.11 to 3.38 Å and 6 Mn (2 at 3.41 and 4 at 3.43 Å)", "Mn1": "10 Al (2 at 2.55, 4 at 2.58 and 4 at 2.74 Å) and 2 Y at 3.41 Å [icosahedron]", "Mn2": "8 Al at 2.55 to 2.72 Å, 2 Mn at 2.55 Å and 2 Y at 3.43 Å [icosahedron]", "Al1": "2 Mn at 2.55 Å, 8 Al (4 at 2.65 and 4 at 2.77 Å) and 2 Y at 3.38 Å [icosahedron]", "Al2": "3 Mn (1 at 2.55 and 2 at 2.58 Å), 7 Al at 2.65 to 2.89 Å and 2 Y at 3.20 and 3.25 Å [distorted icosahedron]", "Al3": "3 Mn (1 at 2.65, 1 at 2.72 and 1 at 2.74 Å), 10 Al at 2.70 to 3.28 Å and 1 Y at 3.11 Å"}, "lowest_mixture_of_other_formulas": [{"formula": "YMn4Al8", "space_group": "I4/mmm", "share_of_atoms": 0.48, "formation_energy_eV_per_atom": -0.368, "structure_is_from": "the Materials Project"}, {"formula": "Mn3Al10", "space_group": "P6_3/mmc", "share_of_atoms": 0.36, "formation_energy_eV_per_atom": -0.214, "structure_is_from": "the Materials Project"}, {"formula": "YAl3", "space_group": "P6_3/mmc", "share_of_atoms": 0.16, "formation_energy_eV_per_atom": -0.468, "structure_is_from": "the Materials Project"}], "energy_above_that_mixture_meV_per_atom": -4}, "notes_on_the_results": {"notes": ["The relaxed crystal is itself among the listed phases, one built by analogy with a form of YFe₃Al₉.", "The magnetic order is undecided, since the lowest states are too close to rank with confidence.", "Against the structure on which the magnetic orders were first compared, the lowest one's relaxation strains the crystal by up to 1.9%."]}, "run_times": {"relaxation_and_ground_state": ["The learned potential PET-OMat, first guess at the structure, which DFT may not use (13 atoms): 10 s on 4 vCPUs (AMD EPYC).", "r²SCAN single point, 2 runs (13 atoms): 15 s (192 k-points, light settings) and 22 s (48 k-points, spin-polarised) on 4 vCPUs (AMD EPYC).", "r²SCAN single point, 15 runs (spin-polarised): from 8 s (13 atoms, 192 k-points, light settings) to 42 s (26 atoms, 240 k-points) on 16 vCPUs (AMD EPYC), summing to 5.1 min.", "r²SCAN relaxation, 4 runs (spin-polarised): from 24 s (13 atoms, 240 k-points, 5 steps) to 39 s (13 atoms, 240 k-points, 9 steps) on 16 vCPUs (AMD EPYC), summing to 2.1 min.", "r²SCAN single point with band energies (26 atoms, 240 k-points, bands at 150 k-points, spin-polarised): 70 s on 16 vCPUs (AMD EPYC).", "Together these used 2.3 vCPU-hours."]}}